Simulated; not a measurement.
{"formula": "Sc(O2)(PO4)", "space_group": "P2_1/c", "property": "electric field gradients and quadrupole couplings", "method": {"name": "r²SCAN", "program": "dft", "known_error": "In our tests on 74 crystals, none a known magnet or with a U, 83 quadrupole couplings lay typically 10% from the measured ones, but small ones can be far off, and in four salts with nearly degenerate d orbitals Fe's Mössbauer splittings were mostly 1.6 to 3 times too large."}, "notes": ["The gradients are for atoms at rest. Vzz is the tensor's principal value of largest size. A coupling is the size of eQVzz/h, for the isotope's tabulated quadrupole moment Q (Stone, IAEA, INDC(NDS)-0833, 2021). A site's number counts its element's sites in the structure's order.", "The gradients are those of the magnetic state, whose order, uneven filling of the orbitals or slight distortion can give a site a gradient or an asymmetry that the structure's symmetry forbids. Where it makes a site's atoms differ, the largest is given. An NQR line leaves out the hyperfine field of that order, which would split it.", "The remaining notes are on the crystal's structure and ground state.", "Where the moments lie on non-metals, the gap in r²SCAN can be far narrower than a hybrid functional's.", "r²SCAN can choose the wrong magnetic order, or give one to a crystal that really has none."], "caution": "Some of these results are doubtful; see the notes after them.", "structure": {"cell": {"a": 5.71, "b": 9.619, "c": 11.258, "beta": 118.69}, "sites": [["Sc", "4e", 0.1961, 0.1819, 0.1765], ["P", "4e", 0.1604, 0.6773, 0.6739], ["O", "4e", 0.0111, 0.7043, 0.5209], ["O", "4e", 0.0049, 0.2348, 0.7631], ["O", "4e", 0.2008, 0.5205, 0.7005], ["O", "4e", 0.2118, 0.0298, 0.6247], ["O", "4e", 0.2742, 0.498, 0.0394], ["O", "4e", 0.4317, 0.7509, 0.7374]], "relaxed_in": "r²SCAN", "starting_structure": "a calculated one from the Alexandria database"}, "values": {"sites": {"Sc": {"Vzz_1e21_V_per_m2": 2.03, "asymmetry": 0.75, "Vzz_axis": "at 86° to its shortest bond (to O)", "isotope": "45Sc", "quadrupole_coupling_size_MHz": 10.8, "highest_NQR_line_MHz": 2.18}, "P": {"Vzz_1e21_V_per_m2": 0.23, "asymmetry": 0.81}, "O1": {"Vzz_1e21_V_per_m2": 9.21, "asymmetry": 0.06, "isotope": "17O", "quadrupole_coupling_size_MHz": 5.7, "highest_NQR_line_MHz": 1.71}, "O2": {"Vzz_1e21_V_per_m2": 9.21, "asymmetry": 0.01, "isotope": "17O", "quadrupole_coupling_size_MHz": 5.7, "highest_NQR_line_MHz": 1.71}, "O3": {"Vzz_1e21_V_per_m2": 9.23, "asymmetry": 0.05, "isotope": "17O", "quadrupole_coupling_size_MHz": 5.71, "highest_NQR_line_MHz": 1.71}, "O4": {"Vzz_1e21_V_per_m2": 14.4, "asymmetry": 0.04, "isotope": "17O", "quadrupole_coupling_size_MHz": 8.9, "highest_NQR_line_MHz": 2.67}, "O5": {"Vzz_1e21_V_per_m2": 14.2, "asymmetry": 0.03, "isotope": "17O", "quadrupole_coupling_size_MHz": 8.78, "highest_NQR_line_MHz": 2.63}, "O6": {"Vzz_1e21_V_per_m2": 9.38, "asymmetry": 0.07, "isotope": "17O", "quadrupole_coupling_size_MHz": 5.81, "highest_NQR_line_MHz": 1.74}}}, "ground_state": {"method": "r²SCAN", "program": "dft", "energy_above_hull_meV_per_atom": 119, "magnetic_order": "antiferromagnetic"}, "notes_on_the_results": {"notes": ["Where the asymmetry is near 1, Vzz's sign and axis say little."]}, "run_times": {"this_property": ["r²SCAN single point with electric field gradients (32 atoms, 72 k-points, spin-polarised): 72 s on 16 vCPUs (AMD EPYC)."]}}